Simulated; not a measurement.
{"formula": "RhIrPt2", "space_group": "Pmm2", "property": "Mössbauer parameters", "of": {"nucleus": "193Ir"}, "method": {"name": "r²SCAN", "program": "dft", "known_error": "These runs use's own PAW data, which differ from the ground state's."}, "notes": ["Spin–orbit coupling is left out, which can move the gradients at and beside Ir and Pt. In our tests it moved some heavy elements' by next to nothing, and Bi's in Bi₂Se₃ by over half."], "structure": {"cell": {"a": 2.748, "b": 3.865, "c": 5.505}, "sites": [["Rh", "1a", 0, 0, 0], ["Ir", "1d", 0.5, 0.5, 0.2345], ["Pt", "1a", 0, 0, 0.4858], ["Pt", "1d", 0.5, 0.5, 0.7454]], "relaxed_in": "r²SCAN", "starting_structure": "a calculated one from the Alexandria database"}, "values": {"sites": {"Ir": {"isomer_shift_mm_per_s": -0.06, "quadrupole_splitting_mm_per_s": 0.37, "Vzz_1e21_V_per_m2": 2.4, "asymmetry": 0.07, "Vzz_axis": "along b"}}}, "ground_state": {"method": "r²SCAN", "program": "dft", "energy_above_hull_meV_per_atom": 36, "magnetic_order": "none"}, "notes_on_the_results": {"notes": ["The parameters are for atoms at rest. Velocities are for the γ ray of 73 keV. The splitting has the sign of eQVzz, for the ground level's tabulated quadrupole moment Q of +751 mb (Stone, IAEA, INDC(NDS)-0833, 2021).", "By Löwdin's projections in the DFT code, Ir's d orbitals hold 7.85 electrons, and dxy + dx²−y² − (dxz + dyz)/2 − dz² is +0.03, with z along the axis of Vzz. These counts move charge from anions to cations, so they compare only between sites with like neighbours, and to about 0.03 electron. A positive imbalance makes Vzz more positive, but uneven p orbitals, which aren't counted, often outweigh it.", "The isomer shift is against Ir metal, from the density at the nucleus by a straight line that is fitted to the measured shifts of 7 sites. So few sites make the known error itself unsure, and five of them are complex ions, which we calculated in salts of our own choice."]}, "run_times": {"this_property": ["r²SCAN single point with electric field gradients (4 atoms, 17,052 k-points): 2.0 min on 16 vCPUs (Intel Xeon).", "r²SCAN single point with electric field gradients on a coarser k-mesh as a check (4 atoms, 6,776 k-points): 1.9 min on 4 vCPUs (Intel Xeon).", "r²SCAN single point (4 atoms, 3,564 k-points): 74 s on 4 vCPUs (Intel Xeon).", "Together these used 44 vCPU-minutes."]}}